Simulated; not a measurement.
{"material": "amorphous Al₆₉Si₃₁ oxide", "family": "optical oxide films and glasses", "design": {"base": "Al", "second": "Si", "second_percent": 31, "third": null, "third_percent": 0, "fourth": null, "fourth_percent": 0}, "nominal_atomic_percent": {"Al": 25.99, "O": 62.34, "Si": 11.68}, "method": "The learned potential PET-MAD-S 1.6 cooled 6 melts of about 100 atoms (starting temperature 3700 to 4400 K) at 81 to 96 K/ps, with its pressure corrected to DFT's, to 45% of their starting temperature, and then to 300 K in a few ps. r²SCAN+rVV10 then relaxed each glass's atoms and volume at 0 K. Springs kept the hot anions from pairing. So fast a quench leaves more disorder than a real glass has, and the composition may really crystallise or unmix. VASP then calculated the cells in r²SCAN+rVV10 at one k-point, without spin. A cell counts as relaxed if no force is over 0.15 eV/Å. A learned potential proposes how the ions follow a strain or a field, and directions in which it slides are pinned. That can leave one cell's modulus a fifth too high. The moduli are Voigt's averages, an upper bound. Neighbours are counted within 1.32 times the cation's usual distance to its three nearest anions, and their means are over the cations. The mean bond length averages each kind of bond's median. The formation energy is from the elements' crystals and molecules, whose runs had their own cutoff and k-meshes, with no correction. The electrons' responses are plain r²SCAN's. The spectrum is of independent electrons on a finer mesh, with the empty bands raised by HSE06's shift. Tauc's line is fitted where α is 30,000 to 200,000 per cm, and no gap is given where it ends well below the cells' lowest transitions. The index is at 633 nm, from ε∞ in a finite field, with that spectrum's dispersion.", "check_against_measurements": {"summary": "Against measurements on dense films and bulk glasses of oxides and oxynitrides, this method's mean error, and its root-mean-square error in a change, were: density 1% low and 5% (45 cases); Young's modulus 18% low and 21% (29 cases); index 1% high and 3% (34 cases); dielectric constant κ 3% low and 37% (76 cases); Tauc gap 13% low and 23% (31 cases, and 1 with no value). Over amorphous materials of all sorts, they were 1% high and 2% for 50 bond lengths, and 1% high and 13% for 53 coordination numbers. No formation energy or thermal conductivity was compared.", "properties": {"density": {"bar": "met", "least_change_taken_as_resolved": "12%"}, "Young's modulus": {"bar": "missed, with an error in a change of 21% (23% among films), against a bar of 11% and 64% for predicting no change", "least_change_taken_as_resolved": "26%"}, "refractive index": {"bar": "missed, with an error in a change of 4.1% among films, against a bar of 3.5% and 19% for predicting no change", "least_change_taken_as_resolved": "7%"}, "dielectric constant κ": {"bar": "missed, with an error in a change of 37% (45% among films), against a bar of 15% and 90% for predicting no change", "least_change_taken_as_resolved": "57%"}, "Tauc gap": {"bar": "missed, with an error in a change of 23%, against a bar of 9% and 39% for predicting no change", "least_change_taken_as_resolved": "26%"}, "mean bond length": {"bar": "missed, with an error in a change of 2.7% among films, against a bar of 2% and 22% for predicting no change", "least_change_taken_as_resolved": "4%"}, "mean coordination number": {"bar": "missed, with an error in a change of 13% (15% among films), against a bar of 10% and 69% for predicting no change", "least_change_taken_as_resolved": "17%"}}}, "density_g_per_cm3": {"mean": 2.896, "standard_error": 0.024, "cells": 6}, "youngs_modulus_gpa": {"mean": 115.488, "standard_error": 7.392, "cells": 5}, "refractive_index": {"mean": 1.622, "standard_error": 0.006, "cells": 4}, "static_dielectric_constant": {"mean": 7.796, "standard_error": 0.414, "cells": 4}, "tauc_gap_ev": {"mean": 5.999, "standard_error": 0.02, "cells": 4}, "mean_coordination": {"mean": 4.385, "standard_error": 0.035, "cells": 6}, "mean_bond_length_angstrom": {"mean": 1.756, "standard_error": 0.003, "cells": 6}, "formation_energy_ev_per_atom": {"mean": -3.1, "standard_error": 0.006, "cells": 6}, "reuss_lower_bound_on_youngs_modulus_gpa": 100.98, "neighbours": {"Al": {"O": {"number": 4.532, "median_distance_angstrom": 1.807}}, "O": {"Al": {"number": 1.89, "median_distance_angstrom": 1.807}, "Si": {"number": 0.759, "median_distance_angstrom": 1.628}}, "Si": {"O": {"number": 4.057, "median_distance_angstrom": 1.628}}}, "spectrum": {"note": "Near and below the gap it includes the defect states that so fast a quench leaves.", "photon_energy_ev": [5.0, 5.5, 6.0, 6.5, 7.0, 7.5, 8.0, 8.5, 9.0], "epsilon_2": [0.0, 0.005, 0.018, 0.081, 0.173, 0.302, 0.52, 0.715, 0.909]}, "notes_on_the_results": {"remarks": ["Cell 3 gave no elastic constants. They came out unstable, which this method's noise can cause.", "HSE06's highest filled and lowest empty levels at Γ, which may be a defect's, lie 5.27, 5.59, 5.60, 5.87 eV apart in the cells. It puts the six levels on each side of the gap 1.16 eV further apart, on average, than r²SCAN does.", "Tauc's line is fitted to the cells' mean r²SCAN spectrum of independent electrons, raised by that much, where α is 30,000 to 200,000 cm⁻¹. α first reaches 10,000 cm⁻¹ at 6.40 eV and 100,000 cm⁻¹ at 7.95 eV.", "The cells' own indices are 1.627, 1.606, 1.623, 1.633, and those cells' mean density is 2.921 g/cm³."]}, "run_times": ["melt and quench on the learned potential PET-MAD-S 1.6, 6 runs (98 to 101 atoms): 2,888 to 3,543 s each on 4 vCPUs (Intel Xeon).", "r²SCAN+rVV10 relaxation in VASP, 6 runs (98 to 101 atoms): 196 to 472 s each on 16 vCPUs (AMD EPYC, Intel Xeon).", "r²SCAN response to a field in VASP, 4 runs (98 to 101 atoms): 432 to 685 s each on 16 vCPUs (AMD EPYC, Intel Xeon).", "r²SCAN+rVV10 force constants in VASP, 4 runs (98 to 101 atoms): 333 to 536 s each on 16 vCPUs (AMD EPYC, Intel Xeon).", "r²SCAN+rVV10 elastic constants in VASP, 5 runs (98 to 101 atoms): 475 to 720 s each on 16 vCPUs (AMD EPYC, Intel Xeon).", "HSE06 levels in VASP, 4 runs (98 to 101 atoms): 95 to 150 s each on 16 vCPUs (AMD EPYC, Intel Xeon).", "r²SCAN optical spectrum in VASP, 4 runs (98 to 101 atoms): 277 to 398 s each on 16 vCPUs (Intel Xeon).", "r²SCAN response to a field in VASP (again, by damped steps, as the Born charges had missed their sum rule) (101 atoms): 939 s on 16 vCPUs (Intel Xeon).", "r²SCAN+rVV10 elastic constants in VASP, with no result: 821 s on 16 vCPUs (AMD EPYC)."]}